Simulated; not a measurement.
{"formula": "Sr2Au4SnSb3", "space_group": "P-4m2", "property": "electric field gradients and quadrupole couplings", "method": {"name": "r²SCAN+rVV10", "program": "dft", "known_error": "These runs use's own PAW data, which differ from the ground state's."}, "notes": ["The gradients are for atoms at rest. Vzz is the tensor's principal value of largest size. A coupling is the size of eQVzz/h, for the isotope's tabulated quadrupole moment Q (Stone, IAEA, INDC(NDS)-0833, 2021). A site's number counts its element's sites in the structure's order.", "Spin–orbit coupling is left out, which can move the gradients at and beside Au, Sn and Sb. In our tests it moved some heavy elements' by next to nothing, and Bi's in Bi₂Se₃ by over half."], "caution": "Some of these results are doubtful; see the notes after them.", "values": {"sites": {"Sr": {"Vzz_1e21_V_per_m2": 1.07, "asymmetry": 0.59, "isotope": "87Sr", "quadrupole_coupling_size_MHz": 7.92, "highest_NQR_line_MHz": 1.28}, "Au1": {"Vzz_1e21_V_per_m2": -8.61, "asymmetry": 0.0, "Vzz_axis": "along c", "isotope": "197Au", "quadrupole_coupling_size_MHz": 114, "highest_NQR_line_MHz": 57.0}, "Au2": {"Vzz_1e21_V_per_m2": -8.18, "asymmetry": 0.0, "Vzz_axis": "along c", "isotope": "197Au", "quadrupole_coupling_size_MHz": 108, "highest_NQR_line_MHz": 54.1}, "Au3": {"Vzz_1e21_V_per_m2": -10.4, "asymmetry": 0.14, "Vzz_axis": "along c (towards a neighbouring Sb)", "isotope": "197Au", "quadrupole_coupling_size_MHz": 138, "highest_NQR_line_MHz": 69.3}, "Sn": {"Vzz_1e21_V_per_m2": -18.7, "asymmetry": 0.0}, "Sb1": {"Vzz_1e21_V_per_m2": -17.9, "asymmetry": 0.0, "isotope": "121Sb", "quadrupole_coupling_size_MHz": 235, "highest_NQR_line_MHz": 70.6}, "Sb2": {"Vzz_1e21_V_per_m2": 0.94, "asymmetry": 0.22, "isotope": "121Sb", "quadrupole_coupling_size_MHz": 12.4, "highest_NQR_line_MHz": 3.68}}}, "structure": {"cell": {"a": 4.705, "c": 11.394}, "sites": [["Sr", "2g", 0, 0.5, 0.2361], ["Au", "1a", 0, 0, 0], ["Au", "1b", 0.5, 0.5, 0], ["Au", "2g", 0, 0.5, 0.6366], ["Sn", "1c", 0.5, 0.5, 0.5], ["Sb", "1d", 0, 0, 0.5], ["Sb", "2g", 0, 0.5, 0.8689]], "relaxed_in": "r²SCAN+rVV10", "starting_structure": "a calculated one from the Alexandria database"}, "ground_state": {"method": "r²SCAN+rVV10", "program": "dft", "energy_above_hull_meV_per_atom": 58, "magnetic_order": "none"}, "notes_on_the_results": {"notes": ["By Löwdin's projections in the DFT code, Au1's d orbitals hold 9.71 electrons, and dxy + dx²−y² − (dxz + dyz)/2 − dz² is +0.02, with z along the axis of Vzz; Au2's d orbitals hold 9.71 electrons, and dxy + dx²−y² − (dxz + dyz)/2 − dz² is +0.02, with z along the axis of Vzz; Au3's d orbitals hold 9.64 electrons, and dxy + dx²−y² − (dxz + dyz)/2 − dz² is +0.01, with z along the axis of Vzz. These counts move charge from anions to cations, so they compare only between sites with like neighbours, and to about 0.03 electron. A positive imbalance makes Vzz more positive, but uneven p orbitals, which aren't counted, often outweigh it.", "The gradient at Au1, Au2 and Au3 is less sure than the known error says. Those of linear gold(I) were 11 to 38% too small, and those of square-planar gold(III) up to 1.9 mm/s off, most of all where the measured one is near zero.", "At Sr, Sn, Sb1 and Sb2, a coarser mesh of k-points may change the gradient by up to a quarter, or by 0.04 × 10²¹ V/m² where it is small."]}, "run_times": {"this_property": ["r²SCAN+rVV10 single point with electric field gradients (10 atoms, 1,568 k-points): 5.0 min on 4 vCPUs (Intel Xeon).", "r²SCAN+rVV10 single point with electric field gradients on a coarser k-mesh as a check (10 atoms, 726 k-points): 42 s on 4 vCPUs (Intel Xeon).", "r²SCAN+rVV10 single point (10 atoms, 384 k-points): 51 s on 4 vCPUs (AMD EPYC).", "Together these used 26 vCPU-minutes."]}}